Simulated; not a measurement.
{"formula": "CaFeF5", "space_group": "P2_1/c", "property": "vacancy", "of": {"defect": "Ca vacancy", "charge": 0}, "method": {"name": "r²SCAN+U (U = 2.5 eV on Fe) supercell, relaxed in a fixed cell", "program": "dft", "known_error": ""}, "notes": ["It is in an antiferromagnetic supercell of 84 atoms that repeats every 10.1 Å.", "In the compound the chemical potential of Ca is at most its element's, and wherever it is lower, the vacancy costs less by as much.", "Only the neutral defect was calculated, though in a crystal with a gap a charged one may cost less.", "The remaining notes are on the crystal's structure and ground state.", "In our tests on five chlorides and bromides, the gap in r²SCAN with a U was up to 1.5 eV too narrow. We have tested no fluoride, whose gap may be several eV too narrow.", "r²SCAN+U can choose the wrong magnetic order, or give one to a crystal that really has none."], "values": {"formation_energy_with_its_atom_put_in_its_element_eV": 13.64, "element_as": "fcc Ca (space group Fm-3m)", "change_of_net_moment_muB": 2.0}, "structure": {"cell": {"a": 5.494, "b": 10.118, "c": 7.601, "beta": 109.79}, "sites": [["Ca", "4e", 0.0308, 0.02, 0.2549], ["Fe", "4e", 0.3934, 0.2457, 0.6], ["F", "4e", 0.104, 0.1196, 0.5551], ["F", "4e", 0.1434, 0.1117, 0.0037], ["F", "4e", 0.3254, 0.64, 0.3615], ["F", "4e", 0.3467, 0.2023, 0.3371], ["F", "4e", 0.3867, 0.6004, 0.8089]], "relaxed_in": "r²SCAN+U (U = 2.5 eV on Fe)", "starting_structure": "a measured one from the Crystallography Open Database"}, "ground_state": {"method": "r²SCAN+U", "program": "dft", "energy_above_hull_meV_per_atom": 15, "magnetic_order": "antiferromagnetic"}, "notes_on_the_results": {"notes": ["Relaxing moves the nearest atoms: 7 F by 0.09 to 0.32 Å outwards.", "The crystal's gap in r²SCAN+U is 3.75 eV, and the vacancy leaves 2.0 empty states in it, about 0.5 eV above the valence band, and 6.0 empty states in it, about 2.0 eV above the valence band, and 4.0 empty states in it, about 3.1 eV above the valence band. Further empty levels lie down to about 0.2 eV under the conduction band, and its filled levels lie up to about 0.3 eV above the valence band.", "If Ca's charge in the crystal is +2, as was assumed, its vacancy leaves two holes. A U can hold them on single atoms, so relaxations were started with them on chosen atoms, and with none chosen. In the lowest, they go partly to 1 Fe at 4.0 Å and 1 Fe at 4.1 Å from the empty site. The moment within those atoms' spheres is 3.2 μB, against 4.0 in the crystal. Every start ended in that state. No start put a lone hole on a single anion. Other placements may be lower.", "One Ca lies 7.7 Å away, about as far as the supercell reaches, yet its bond to one F, which is 6.0 Å from the defect, goes from 2.31 to 2.45 Å. So the distortion may be that of the defect and its copies together, and a lone one's may differ. A learned potential (PET-OMat) gave DFT its first guess, and found no other low minimum by pushing the atoms around this vacancy. Two further starting structures for DFT had a new bond between two of the vacancy's anions. Those gave no clearly lower form."]}, "run_times": {"this_property": ["The learned potential PET-OMat, relaxations of a supercell with a vacancy (83 atoms, 1 defect position): 1.8 min on 16 vCPUs (AMD EPYC).", "r²SCAN+U relaxation in a fixed cell, 10 runs (6 k-points, spin-polarised): from 61 s (84 atoms, 5 steps) to 6.2 min (83 atoms, 15 steps) on 16 vCPUs (AMD EPYC), summing to 36 min.", "r²SCAN+U single point (28 atoms, 18 k-points, spin-polarised): 40 s on 4 vCPUs (AMD EPYC).", "r²SCAN+U single point, 2 runs (spin-polarised): 29 s (28 atoms, 48 k-points) and 1.7 min (83 atoms, 16 k-points) on 16 vCPUs (AMD EPYC).", "Together these used 11 vCPU-hours.", "Its runs, timed or not, include those on the perfect crystal, but not any shared ones behind its element's energy."]}}